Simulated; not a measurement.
{"formula": "BiScWO6", "space_group": "P-31c", "property": "quasiparticle band gap", "method": {"name": "G₀W₀ from r²SCAN, without phonons or spin–orbit coupling, but for the values that name the coupling", "program": "dft", "known_error": "In our tests on 47 oxides of early transition metals, G₀W₀ from r²SCAN was nearly always too wide: by 0.3 eV on average against ten band gaps, and by 1.2 against 37 edges of absorption. With Ti, V or Cr that is probably partly because our basis is incomplete."}, "notes": ["For the gap with spin–orbit coupling, each band edge is moved as the coupling moves it in r²SCAN.", "Excitons absorb light below this gap: by some tens of meV in a covalent semiconductor, by up to several tenths of an eV in an oxide, and by 1 to 4 eV where molecular ions or separate groups, such as NO₂⁻ or VO₄³⁻, hold them.", "The DFT code gives the quasiparticle levels, and our own scripts extrapolate them in plane waves and k-points and interpolate them onto a denser mesh of k-points."], "structure": {"cell": {"a": 5.317, "c": 9.769}, "sites": [["Bi", "2b", 0, 0, 0], ["Sc", "2c", "1/3", "2/3", 0.25], ["W", "2d", "2/3", "1/3", 0.25], ["O", "12i", 0.0239, 0.377, 0.6402]], "relaxed_in": "r²SCAN", "starting_structure": "a calculated one from the Alexandria database"}, "values": {"band_gap_eV": 2.78, "gap_type": "indirect", "valence_top_at": "Γ", "conduction_bottom_at": "M", "least_direct_gap_eV": 3.43, "least_direct_gap_at": "Γ", "numerical_error_eV": 0.08, "quasiparticle_weight_at_valence_top": 0.77, "quasiparticle_weight_at_conduction_bottom": 0.79, "gap_between_the_same_states_in_r²SCAN_eV": 1.82, "gap_between_the_same_states_with_bare_exchange_eV": 9.6, "band_gap_with_spin_orbit_eV": 2.54, "least_direct_gap_with_spin_orbit_eV": 3.03}, "ground_state": {"method": "r²SCAN", "program": "dft", "energy_above_hull_meV_per_atom": 41, "band_gap_eV": 1.82, "band_gap_with_spin_orbit_eV": 1.57, "magnetic_order": "none"}, "notes_on_the_results": {"notes": ["On 32 k-points, with the screening and the empty bands cut off at 100 eV, G₀W₀'s gap is an unconverged 2.40 eV. Extrapolating the mesh, from 12 and 32 points, changes that by 0.00 eV. Extrapolating the basis, by runs with harder PAW files and cutoffs of up to 260 eV on a coarser mesh, and by a remainder that is fitted to higher cutoffs in small cells, changes it by +0.38 eV. The numerical error is about ±0.08 eV, mostly from the basis."]}, "run_times": {"this_property": ["G₀W₀@r²SCAN quasiparticle energies with their ground state, 4 runs (18 atoms): from 20 s (4 k-points, 619 bands, 100 eV screening cutoff) to 65 s (4 k-points, 1,249 bands, 165 eV screening cutoff) on 4 vCPUs (Intel Xeon), summing to 2.9 min.", "G₀W₀@r²SCAN quasiparticle energies with their ground state, 2 runs (18 atoms): 22 s (32 k-points, 619 bands, 100 eV screening cutoff) and 34 s (4 k-points, 2,375 bands, 260 eV screening cutoff) on 16 vCPUs (Intel Xeon).", "r²SCAN single point with band energies (18 atoms, 48 k-points, bands at 4 k-points): 14 s on 4 vCPUs (Intel Xeon).", "r²SCAN+SOC single point with band energies (18 atoms, 48 k-points, with a search for the band edges over many further k-points): 10 s on 16 vCPUs (AMD EPYC).", "Together these used 30 vCPU-minutes."]}}